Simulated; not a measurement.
{"material": "amorphous SiO₂/largely crystalline HfO₂ with an oxide layer of 50% Gd and 50% Zr", "family": "dipole layers between amorphous silica and largely crystalline hafnia", "design": {"dopant": "Gd", "codopant": "Zr", "share": 50}, "added_cations_1e14_per_cm2": {"Gd": 3.63, "Zr": 3.63}, "method": "Learned potentials made this structure. NEP89 quenched the two films, and PET-MAD relaxed them, and then, with every mass set to 25 u, melted the middle of the stack at 5000 K, held it at 3200 K for 4.5 ps, cooled it to 1400 K in 9 ps and then to 100 K, and relaxed it. r²SCAN in VASP at 420 eV (PAW, Γ point, dipole correction) then relaxed it for up to 12 steps, towards 0.12 eV/Å. Atoms tagged 0 stayed where the potentials put them, and those tagged 2 moved as one body. A threshold shift is the vacuum step of a blank, which is the same stack with a layer of HfO₂, less this stack's. The learned potential is poor for open 4f shells, so it melted Y in place of Gd, and only the DFT relaxation tells the two apart. There Gd is trivalent, with its 4f electrons held in the core, so their levels are left out of the gap. Our DFT code has no PAW file of Eu, Gd or Yb with 4f in the core, so VASP calculated these cells. The undoped ones are our DFT code's.", "check_against_measurements": "This method missed its check: for six elements, differences between mean shifts were 0.32 V off, where 0.25 was allowed and predicting no change gives 0.44. That supports a large change's direction, and not its size. The other quantities are unchecked. Measured with Gd alone, in other stacks: about −0.35 V from a cap of unknown dose, though +0.11 V without the gate's silicon overlayer (Caraveo-Frescas et al., Applied Physics Letters, 2012). No measured shift was compared for Zr.", "limits": "There is no silicon channel, gate metal or fixed charge, and the layer was put at the interface by hand. The potentials have no explicit long-range electrostatics. PET-MAD's energies favour large dipoles more than r²SCAN's do, so it probably exaggerates differences between layers. The slab's free faces can set its gap. The melt's height is fixed by an assumed volume for each oxide, which the added thickness mostly repeats.", "note": "This is one small glass. Its step scatters from glass to glass by 0.6 to 1.2 V, depending on the layer, so only the mean of many is a prediction. A state's shares are of its weight inside VASP's PAW spheres, and another division would give other shares.", "zero_of_the_shifts": "The blank only adds HfO₂ to HfO₂, which should shift nothing, yet its vacuum step lies 0.26 ± 0.05 V from that of the stack with no layer, for an unknown cause. So the zero of these shifts is unsure by about that much, and those from the blank were mostly more negative than the measured ones. This layer's mean shift is negative from the blank and positive from the stack with no layer, so the calculation doesn't show which way it moves a threshold.", "threshold_shift_of_all_cells_V": {"mean": -0.202, "standard_error": 0.063, "cells": 128, "mean_from_the_stack_with_no_layer": 0.063}, "r2SCAN": {"vacuum_step_hafnia_less_silica_eV": -1.093, "slab_gap_eV": 4.088, "highest_filled_state_shares": {"O": 0.9, "Si": 0.0, "Hf": 0.05, "Gd": 0.04, "Zr": 0.01}, "lowest_empty_state_shares": {"O": 0.16, "Si": 0.01, "Hf": 0.04, "Gd": 0.02, "Zr": 0.77}, "threshold_shift_V": 0.127, "largest_force_left_eV_per_angstrom": 0.114, "dopants": {"Gd": {"effective_coordination_number": 5.12, "oxygen_bond_angstrom": 2.295, "share_of_its_oxygens_on_Si": 0.35, "share_of_its_oxygens_on_Hf": 0.53}, "Zr": {"effective_coordination_number": 4.99, "oxygen_bond_angstrom": 2.065, "share_of_its_oxygens_on_Si": 0.32, "share_of_its_oxygens_on_Hf": 0.53}}, "Si_O_Si_bridges": 43, "oxygens_on_one_Si": 10, "O_O_bonds": 0}, "HSE06_on_that_structure": {"slab_gap_eV": 5.143}, "structure_from_the_learned_potentials": {"cell_angstrom": [10.5, 10.5, 29.0], "elements": "O Si Si Si O O O Si O O O O O O O Si O O Si Si O O Si O O Si O O Si O Si O Si O Si O O O Si O O O O O Si Si O O O Si O O O O Si O O Si O O O O O Si O Si O Si Si Si O O O O Hf O O O Hf Hf O Hf O Hf Hf O O Hf O O O O Hf O O O O Hf Hf O O O Hf O O Hf O O O O Hf O Hf Hf O O Hf Hf Hf O O O O O O O O O Hf O O Hf Hf Hf Hf O O O O Hf O O O O O O Gd O O O Zr O O O O O Zr Zr O Gd Zr O O Gd Gd O", "tags": "0001010110010101001110110111000101111000000100001001010101111010110001011212121111122222121211121222222211212221121212112122121111212212112221111111111111111111111111", "positions_angstrom": [[7.743, 0.365, 5.521], [9.655, 6.299, 8.14], [7.18, 1.645, 6.396], [7.185, 3.719, 11.784], [1.966, 5.513, 5.723], [2.616, 3.802, 9.655], [10.245, 7.582, 7.355], [1.858, 9.045, 10.189], [1.469, 3.412, 12.243], [6.762, 8.245, 5.327], [7.498, 1.3, 7.974], [0.6, 10.038, 10.532], [8.402, 5.485, 7.489], [4.931, 0.583, 11.576], [0.429, 5.288, 8.062], [7.068, 0.132, 14.417], [3.124, 0.401, 6.748], [3.268, 7.054, 7.486], [0.152, 6.656, 10.782], [2.199, 4.368, 11.1], [6.286, 4.76, 10.893], [9.973, 4.476, 5.77], [4.971, 5.735, 11.107], [3.054, 9.314, 11.249], [5.882, 6.712, 7.314], [9.584, 6.873, 13.704], [7.216, 0.138, 12.78], [7.093, 10.284, 10.143], [1.796, 0.036, 7.618], [5.55, 1.588, 6.197], [4.544, 6.226, 8.072], [1.385, 7.539, 10.267], [3.195, 3.532, 8.164], [9.426, 6.651, 9.707], [10.346, 2.957, 12.117], [10.366, 2.036, 10.779], [5.099, 7.013, 15.285], [1.057, 1.199, 8.512], [6.973, 10.341, 8.523], [4.412, 6.795, 5.187], [4.245, 4.676, 7.69], [9.366, 8.758, 5.335], [4.045, 2.17, 8.273], [3.581, 5.025, 11.677], [7.913, 9.271, 5.916], [8.308, 4.665, 6.092], [7.144, 5.593, 5.288], [2.264, 9.379, 8.663], [10.208, 2.291, 13.603], [2.872, 6.86, 5.908], [5.365, 10.351, 8.165], [4.66, 6.401, 9.666], [7.734, 9.245, 7.565], [2.491, 1.294, 10.725], [6.051, 6.814, 5.702], [8.896, 3.798, 11.927], [7.751, 3.126, 6.066], [6.528, 0.689, 11.396], [6.721, 3.941, 13.296], [2.8, 0.615, 13.249], [10.159, 7.142, 12.224], [1.903, 3.441, 7.152], [5.311, 6.902, 12.166], [0.908, 4.65, 6.629], [0.845, 5.222, 10.866], [3.332, 0.349, 11.774], [0.64, 10.018, 6.646], [0.274, 8.526, 6.155], [4.538, 0.976, 7.315], [0.984, 1.075, 10.132], [1.712, 7.989, 5.517], [6.95, 2.23, 11.17], [6.011, 3.973, 19.931], [2.205, 5.781, 21.991], [9.77, 2.356, 19.701], [10.178, 2.286, 21.785], [10.42, 7.734, 14.837], [2.206, 9.282, 21.994], [4.545, 2.273, 19.654], [4.7, 5.724, 19.664], [6.046, 0.4, 20.189], [9.824, 5.791, 19.782], [8.548, 7.606, 16.567], [3.671, 9.28, 23.392], [6.336, 0.537, 22.29], [7.451, 2.288, 21.992], [4.923, 5.786, 21.808], [6.336, 7.535, 22.29], [3.457, 3.967, 19.859], [4.966, 0.534, 23.764], [3.539, 7.487, 19.847], [7.782, 4.037, 23.808], [9.966, 9.292, 19.683], [6.031, 6.025, 18.17], [0.744, 4.087, 20.137], [7.448, 9.287, 21.995], [9.622, 5.328, 14.204], [3.671, 2.28, 23.392], [8.928, 2.285, 23.372], [10.22, 7.536, 23.739], [7.78, 0.538, 23.807], [10.176, 5.785, 21.785], [3.67, 5.78, 23.39], [4.923, 9.286, 21.809], [0.828, 7.607, 20.168], [1.947, 0.636, 18.113], [2.523, 7.53, 23.808], [6.601, 1.574, 15.012], [2.523, 4.03, 23.808], [4.966, 7.532, 23.765], [1.091, 0.531, 22.273], [8.443, 4.084, 16.395], [2.1, 7.467, 18.387], [1.091, 4.03, 22.27], [3.509, 0.573, 19.796], [2.523, 0.53, 23.813], [7.243, 4.142, 18.084], [8.928, 5.784, 23.372], [1.899, 4.007, 18.378], [3.806, 0.329, 16.041], [10.222, 4.032, 23.741], [8.754, 7.622, 19.83], [10.219, 0.535, 23.74], [4.966, 4.034, 23.766], [6.073, 7.664, 20.146], [4.924, 2.287, 21.809], [0.515, 8.836, 17.922], [8.714, 4.057, 19.873], [4.607, 9.264, 19.725], [1.571, 4.462, 16.375], [2.206, 2.279, 21.994], [7.397, 7.556, 18.309], [1.09, 7.532, 22.27], [8.927, 9.285, 23.372], [7.314, 0.553, 18.648], [7.45, 5.786, 21.993], [5.79, 9.114, 17.902], [8.537, 9.58, 18.02], [7.781, 7.535, 23.807], [6.336, 4.036, 22.291], [10.176, 9.285, 21.785], [3.28, 5.66, 18.103], [0.858, 0.368, 19.893], [5.916, 9.476, 14.702], [8.242, 2.238, 18.241], [2.829, 7.543, 16.393], [8.362, 3.324, 14.466], [0.648, 2.347, 18.236], [8.784, 0.539, 20.075], [3.147, 9.314, 18.138], [4.887, 2.155, 16.128], [3.546, 3.115, 15.049], [5.54, 3.985, 16.718], [8.484, 10.28, 15.103], [8.03, 7.341, 13.661], [0.935, 0.37, 16.285], [4.306, 8.934, 16.354], [6.14, 7.625, 13.779], [5.718, 1.734, 18.035], [3.708, 5.284, 15.962], [9.8, 9.194, 16.202], [3.169, 2.332, 17.854], [0.666, 5.89, 18.264], [1.796, 1.782, 14.682], [9.957, 5.678, 16.376], [8.494, 5.774, 18.201]]}, "structure_after_r2SCAN": {"cell_angstrom": [10.5, 10.5, 29.0], "elements": "O Si Si Si O O O Si O O O O O O O Si O O Si Si O O Si O O Si O O Si O Si O Si O Si O O O Si O O O O O Si Si O O O Si O O O O Si O O Si O O O O O Si O Si O Si Si Si O O O O Hf O O O Hf Hf O Hf O Hf Hf O O Hf O O O O Hf O O O O Hf Hf O O O Hf O O Hf O O O O Hf O Hf Hf O O Hf Hf Hf O O O O O O O O O Hf O O Hf Hf Hf Hf O O O O Hf O O O O O O Gd O O O Zr O O O O O Zr Zr O Gd Zr O O Gd Gd O", "tags": "0001010110010101001110110111000101111000000100001001010101111010110001011212121111122222121211121222222211212221121212112122121111212212112221111111111111111111111111", "positions_angstrom": [[7.743, 0.365, 5.521], [9.655, 6.299, 8.14], [7.18, 1.645, 6.396], [7.197, 3.72, 11.78], [1.966, 5.513, 5.723], [2.614, 3.782, 9.648], [10.245, 7.582, 7.355], [1.866, 9.024, 10.187], [1.474, 3.42, 12.25], [6.762, 8.245, 5.327], [7.498, 1.3, 7.974], [0.614, 10.026, 10.534], [8.402, 5.485, 7.489], [4.947, 0.544, 11.603], [0.429, 5.288, 8.062], [7.127, 0.021, 14.388], [3.124, 0.401, 6.748], [3.268, 7.054, 7.486], [0.175, 6.636, 10.762], [2.205, 4.35, 11.091], [6.291, 4.735, 10.863], [9.973, 4.476, 5.77], [4.984, 5.715, 11.094], [3.055, 9.288, 11.253], [5.882, 6.712, 7.314], [9.635, 6.801, 13.68], [7.269, 0.084, 12.758], [7.103, 10.285, 10.136], [1.796, 0.036, 7.618], [5.55, 1.588, 6.197], [4.544, 6.226, 8.072], [1.394, 7.517, 10.219], [3.195, 3.532, 8.164], [9.429, 6.641, 9.708], [10.355, 2.944, 12.118], [10.401, 2.034, 10.777], [5.167, 6.914, 15.32], [1.057, 1.199, 8.512], [6.973, 10.341, 8.523], [4.412, 6.795, 5.187], [4.245, 4.676, 7.69], [9.366, 8.758, 5.335], [4.045, 2.17, 8.273], [3.595, 5.0, 11.649], [7.913, 9.271, 5.916], [8.308, 4.665, 6.092], [7.144, 5.593, 5.288], [2.264, 9.379, 8.663], [10.223, 2.252, 13.591], [2.872, 6.86, 5.908], [5.365, 10.351, 8.165], [4.669, 6.402, 9.662], [7.734, 9.245, 7.565], [2.517, 1.268, 10.722], [6.051, 6.814, 5.702], [8.9, 3.765, 11.9], [7.751, 3.126, 6.066], [6.541, 0.662, 11.41], [6.739, 3.999, 13.292], [2.795, 0.591, 13.252], [10.244, 7.115, 12.222], [1.903, 3.441, 7.152], [5.328, 6.859, 12.174], [0.908, 4.65, 6.629], [0.855, 5.198, 10.832], [3.345, 0.321, 11.785], [0.64, 10.018, 6.646], [0.274, 8.526, 6.155], [4.538, 0.976, 7.315], [1.006, 1.063, 10.135], [1.712, 7.989, 5.517], [6.933, 2.215, 11.221], [6.063, 3.808, 19.908], [2.248, 5.632, 21.952], [9.807, 2.232, 19.686], [10.221, 2.137, 21.745], [10.46, 7.642, 14.836], [2.248, 9.133, 21.955], [4.61, 2.119, 19.631], [4.749, 5.559, 19.641], [6.105, 0.253, 20.171], [9.898, 5.674, 19.755], [8.535, 7.5, 16.526], [3.714, 9.131, 23.352], [6.378, 0.388, 22.25], [7.494, 2.14, 21.953], [4.966, 5.638, 21.768], [6.378, 7.386, 22.251], [3.512, 3.807, 19.839], [5.009, 0.385, 23.725], [3.615, 7.33, 19.803], [7.824, 3.888, 23.769], [10.022, 9.148, 19.657], [6.109, 5.869, 18.184], [0.788, 3.944, 20.114], [7.491, 9.138, 21.956], [9.66, 5.248, 14.153], [3.714, 2.131, 23.352], [8.971, 2.137, 23.333], [10.263, 7.387, 23.7], [7.823, 0.39, 23.768], [10.219, 5.636, 21.745], [3.713, 5.632, 23.35], [4.966, 9.137, 21.769], [0.884, 7.454, 20.144], [2.019, 0.496, 18.128], [2.566, 7.381, 23.769], [6.633, 1.458, 14.985], [2.566, 3.882, 23.768], [5.009, 7.383, 23.726], [1.134, 0.382, 22.233], [8.529, 3.965, 16.415], [2.157, 7.311, 18.373], [1.134, 3.882, 22.23], [3.571, 0.432, 19.775], [2.566, 0.381, 23.773], [7.334, 4.047, 18.092], [8.971, 5.636, 23.333], [1.954, 3.85, 18.367], [3.832, 0.183, 16.041], [10.264, 3.883, 23.701], [8.818, 7.496, 19.802], [10.262, 0.386, 23.701], [5.009, 3.885, 23.727], [6.133, 7.534, 20.121], [4.967, 2.138, 21.77], [0.542, 8.623, 17.904], [8.773, 3.948, 19.836], [4.662, 9.114, 19.703], [1.618, 4.246, 16.359], [2.249, 2.13, 21.955], [7.454, 7.421, 18.294], [1.133, 7.383, 22.231], [8.97, 9.136, 23.333], [7.377, 0.42, 18.644], [7.493, 5.637, 21.954], [5.827, 8.954, 17.886], [8.593, 9.454, 18.008], [7.824, 7.386, 23.767], [6.378, 3.887, 22.251], [10.219, 9.136, 21.745], [3.338, 5.491, 18.097], [0.928, 0.184, 19.873], [5.981, 9.363, 14.681], [8.266, 2.118, 18.251], [2.858, 7.393, 16.4], [8.336, 3.193, 14.479], [0.709, 2.186, 18.257], [8.852, 0.407, 20.047], [3.184, 9.166, 18.142], [4.934, 1.984, 16.138], [3.644, 2.994, 15.048], [5.65, 3.802, 16.734], [8.547, 10.194, 15.079], [8.09, 7.283, 13.601], [0.969, 0.228, 16.333], [4.339, 8.791, 16.352], [6.201, 7.504, 13.796], [5.745, 1.506, 18.017], [3.822, 5.125, 15.955], [9.842, 9.089, 16.201], [3.223, 2.187, 17.837], [0.759, 5.724, 18.263], [1.795, 1.748, 14.744], [10.035, 5.587, 16.35], [8.572, 5.677, 18.187]]}, "run_times": ["melt and quench of 2 cells with the learned potential PET-MAD, 64 runs (166 atoms): 2,068 to 4,930 s each on 4 vCPUs (AMD EPYC, Intel Xeon).", "r²SCAN relaxation in VASP, 128 runs (166 atoms): 1,004 to 11,550 s each on 16 vCPUs (AMD EPYC, Intel Xeon).", "HSE06 single point in VASP, 4 runs (166 atoms): 1,607 to 2,056 s each on 16 vCPUs (AMD EPYC, Intel Xeon)."]}